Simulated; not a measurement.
{"formula": "Al4GeS7", "space_group": "Pmn2_1", "property": "elastic stiffness", "method": {"name": "r²SCAN, from the stresses under strains of about 1% with the atoms relaxed, at 0 K", "program": "dft", "known_error": "In our tests of r²SCAN on semiconductors and insulators without moments, the bulk modulus was typically 6% from the measured one (167 crystals), and the shear modulus 4%, mostly too high (57)."}, "notes": ["The constants are the independent ones, in Voigt's notation, with x along a and y in the plane of a and b.", "The first three moduli are a polycrystal's, as Hill's means of Reuss's and Voigt's bounds, and they give the sound speeds and the Debye temperature. The hydrostatic bulk modulus is a single crystal's, in the limit of zero pressure. The minimum conductivity is Cahill's estimate of what vibrations alone would carry in the same solid fully disordered, at high temperature, and isn't the crystal's.", "An elastically stable crystal can still have unstable vibrations.", "The remaining notes are on the crystal's structure and ground state.", "The gap in r²SCAN is typically 20 to 30% too narrow, by our tests."], "values": {"bulk_modulus_GPa": 25.9, "shear_modulus_GPa": 14.1, "young_modulus_GPa": 35.8, "poisson_ratio": 0.27, "elastically_stable": true, "elastic_constants_GPa": {"C11": 52.8, "C12": 19.1, "C13": 7.3, "C22": 56.8, "C23": 8.0, "C33": 55.6, "C44": 9.6, "C55": 7.4, "C66": 16.8}, "density_g_per_cm3": 2.34, "hydrostatic_bulk_modulus_GPa": 25.8, "bulk_modulus_bounds_GPa": [25.8, 26.0], "shear_modulus_bounds_GPa": [12.7, 15.5], "universal_anisotropy_index": 1.1, "bulk_over_shear_modulus": 1.84, "young_moduli_along_x_y_z_GPa": [46.0, 49.4, 54.0], "linear_compressibilities_along_x_y_z_per_TPa": [12.9, 11.2, 14.7], "longitudinal_sound_speed_km_per_s": 4.37, "transverse_sound_speed_km_per_s": 2.45, "mean_sound_speed_km_per_s": 2.73, "debye_temperature_K": 282, "minimum_lattice_thermal_conductivity_W_per_m_K": 0.62}, "structure": {"cell": {"a": 15.062, "b": 6.283, "c": 6.061}, "sites": [["Al", "4b", 0.1219, 0.1763, 0], ["Al", "4b", 0.2497, 0.3281, 0.4698], ["Ge", "2a", 0, 0.6766, 0.6667], ["S", "2a", 0, 0.324, 0.8476], ["S", "4b", 0.1165, 0.825, 0.9052], ["S", "4b", 0.1253, 0.1848, 0.3623], ["S", "4b", 0.2456, 0.3288, 0.8528]], "relaxed_in": "r²SCAN", "starting_structure": "a calculated one from the Alexandria database"}, "ground_state": {"method": "r²SCAN", "program": "dft", "energy_above_hull_meV_per_atom": 56, "magnetic_order": "none"}, "run_times": {"this_property": ["r²SCAN relaxation in a fixed cell for the elastic constants, 4 runs (24 atoms, 32 k-points): from 55 s to 92 s (both of those: 6 steps) on 4 vCPUs, summing to 5.0 min.", "r²SCAN relaxation in a fixed cell for the elastic constants, 2 runs (24 atoms, 32 k-points, 6 steps): 19 to 20 s each on 16 vCPUs (AMD EPYC).", "r²SCAN relaxation in a fixed cell for the elastic constants (24 atoms, 32 k-points, 6 steps): 4 s on one H100 GPU.", "Together these used 30 vCPU-minutes and 4 s of an H100."]}}